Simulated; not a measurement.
{"formula": "LaGaBi2", "space_group": "P6/mmm", "property": "relaxed structure and formation energy", "method": {"name": "r²SCAN+rVV10", "program": "dft", "known_error": "On compounds with a large volume per atom in our tests, it missed measured formation enthalpies by 0.06 eV per atom and volumes by 1.7% on average. Its competing phases and elements may have used one too. Put on one zero, their energies agreed within 0.13 meV per atom in nine of ten, but about one magnetic run in fifty ended in another state."}, "notes": ["A learned potential took the relaxation's first steps, and DFT finished it. No distortion of lower symmetry was looked for, except any that an order of spins or orbitals brings, so the crystal may be unstable against one.", "The values with spin–orbit coupling rest on a further run, with no atom moved. All the others leave it out.", "The hull is built from a list of measured and predicted phases of these elements, in the same method. Most of those were relaxed by a learned potential and then loosely by DFT, which in a few left the potential's cell as it was.", "Without spin–orbit coupling, which lowers free atoms of Tl, Pb, Bi and Po, the cohesive energy is too high.", "The states at the Fermi level are averaged over about 0.1 eV.", "A label such as Bi1 counts that element's sites, in the structure's order.", "The formation energy is relative to double hcp La, α-Ga and rhombohedral Bi.", "Our list of phases has no other structure of this formula, so none was compared."], "structure": {"cell": {"a": 13.621, "c": 4.364}, "sites": [["La", "6l", 0.2257, 0.4514, 0], ["Ga", "6j", 0.1813, 0, 0], ["Bi", "1b", 0, 0, 0.5], ["Bi", "2d", "1/3", "2/3", 0.5], ["Bi", "3f", 0.5, 0, 0], ["Bi", "6k", 0.3243, 0, 0.5]], "relaxed_in": "r²SCAN+rVV10", "before_relaxation": {"source": "a measured one from the Crystallography Open Database", "space_group": "P6/mmm", "cell": {"a": 13.548, "c": 4.394}, "sites": [["La", "6l", 0.2253, 0.4506, 0], ["Ga", "6j", 0.182, 0, 0], ["Bi", "1b", 0, 0, 0.5], ["Bi", "2d", "1/3", "2/3", 0.5], ["Bi", "3f", 0.5, 0, 0], ["Bi", "6k", 0.3246, 0, 0.5]]}}, "values": {"formation_energy_eV_per_atom": -0.695, "energy_above_hull_meV_per_atom": 0, "cohesive_energy_eV_per_atom": 3.78, "band_gap_eV": 0.0, "states_at_fermi_level_per_eV_per_atom": 0.26, "unenhanced_sommerfeld_coefficient_mJ_per_K2_per_mol_of_atoms": 0.62, "density_g_per_cm3": 8.9, "volume_Å3_per_atom": 29.22, "magnetic_order": "none", "formation_energy_with_spin_orbit_eV_per_atom": -0.688, "band_gap_with_spin_orbit_eV": 0.0, "states_at_fermi_level_with_spin_orbit_per_eV_per_atom": 0.28, "dimensions_of_bonding": 3, "is_polar": false, "nearest_neighbours_Å": {"Ga–Ga": 2.47, "Ga–Bi": 2.93, "Bi–Bi": 3.24, "La–Bi": 3.35}, "neighbours": {"La": "8 Bi (2 at 3.35 and 6 at 3.45 Å) and 2 Ga at 3.42 Å", "Ga": "2 Ga at 2.47 Å (120° apart), 4 Bi (2 at 2.93 and 2 at 3.29 Å) and 2 La at 3.42 Å", "Bi1": "12 Ga at 3.29 Å", "Bi2": "6 La at 3.35 Å [trigonal prism]", "Bi3": "4 Bi at 3.24 Å and 4 La at 3.45 Å", "Bi4": "2 Ga at 2.93 Å (96° apart), 2 Bi at 3.24 Å and 4 La at 3.45 Å"}, "lowest_mixture_of_other_formulas": [{"formula": "LaBi2", "space_group": "C2/m", "share_of_atoms": 0.625, "formation_energy_eV_per_atom": -0.887, "structure_is_from": "our own calculations"}, {"formula": "LaGa6", "space_group": "C2/m", "share_of_atoms": 0.292, "formation_energy_eV_per_atom": -0.427, "structure_is_from": "our own calculations"}, {"formula": "Bi", "share_of_atoms": 0.083}], "energy_above_that_mixture_meV_per_atom": -16}, "measured": ["Measured at 295 K: a = 13.548 Å and c = 4.394 Å (Morgan et al., Inorganic Chemistry, 2003; COD 4313218). The relaxed volume is 0.4% larger. In the measured cell, the relaxed fractional coordinates put every atom within 0.01 Å of its measured place.", "Measured: volume 29.10 Å³/atom (295 K, diffraction)."], "notes_on_the_results": {"notes": ["The relaxed crystal is itself among the listed phases, one from the Materials Project, and the Materials Project or the COD lists a sample in its space group.", "No moments survive from a start with parallel spins."]}, "run_times": {"relaxation_and_ground_state": ["r²SCAN+rVV10 single point (24 atoms, 20 k-points, spin-polarised): 46 s on 4 vCPUs (AMD EPYC).", "r²SCAN+rVV10 single point, 2 runs (24 atoms, 72 k-points, light settings): 14 s and 21 s (spin-polarised) on 16 vCPUs (AMD EPYC).", "r²SCAN+rVV10 relaxation, 2 runs (24 atoms): 26 s (81 k-points, 5 steps) and 32 s (176 k-points, 3 steps) on 16 vCPUs (AMD EPYC).", "r²SCAN+rVV10 single point with band energies (24 atoms, 81 k-points, bands at 64 k-points): 52 s on 16 vCPUs (AMD EPYC).", "r²SCAN+rVV10 single point with density of states (24 atoms, 63 k-points, 504-point k-mesh for the density of states): 34 s on 16 vCPUs (AMD EPYC).", "r²SCAN+rVV10+SOC single point with density of states (24 atoms, 63 k-points, 504-point k-mesh for the density of states): 1.9 min on 16 vCPUs (AMD EPYC).", "Together these used 81 vCPU-minutes."]}}